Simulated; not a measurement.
{"formula": "BaMg3(CO3)4", "space_group": "R32", "property": "orbital make-up of the electronic states", "method": {"name": "r²SCAN, with Löwdin's projections of the states", "program": "our DFT code", "known_error": "In our tests on 61 crystals, our DFT code and VASP agreed within 0.05 eV on a centre and 1 point on a share nine times in ten, but another choice of orbitals often changes a share by 10 to 60% of itself, and typically moves a centre by 0.1 eV, or by 0.3 for an early metal's d and 0.7 for a metal's p."}, "notes": ["Our DFT code projects the states on free atoms' orbitals, made orthogonal by Löwdin's method, and our own script averages over energy, so counts and shares are approximate.", "A shell's centre is the mean energy of the middle 80% of its filled states, over all its element's atoms, and its marks are the means around their 10% and 90% points. Its count includes its share of the bonds, so a formally empty shell has one too.", "What a shell has below the lowest energy that is counted, as in the 2s bands of N, O and F, is left out, so its count can be short.", "Energies are from the valence-band top, and states are counted down to −12 eV, or −17 for Ba 5p. A shell may have gaps between its marks, so its centre is a mean and needn't be a level. Weight in a distant band can pull a mark far out, and the centre too.", "The shares of the highest filled and the lowest empty state are means over any states that are degenerate with them. Those within 0.3 eV can differ, since a flatter band nearby can outweigh that state.", "The rest of the states lies in shells that aren't named, such as most elements' outer s, or in no orbital, as between the atoms. Most metals' empty p shells aren't projected on, so their neighbours' counts and shares take in part of that weight.", "The empty d shell of Ba is projected on for the shares, and not for the counts.", "The d shell of Ba is wide enough to take in part of the neighbours' states, so its weight in the filled states can be too high.", "These states are calculated without spin–orbit coupling, which would split Ba 5p.", "The remaining notes are on the crystal's structure and ground state.", "The gap in r²SCAN is typically 20 to 30% too narrow, by our tests."], "values": {"filled_shells": {"Ba 5p": {"electrons_per_atom": 5.9, "centre_eV": -10.47, "lower_mark_eV": -10.7, "upper_mark_eV": -7.1}, "C 2p": {"electrons_per_atom": 1.4, "centre_eV": -6.21, "lower_mark_eV": -7.3, "upper_mark_eV": -5.3}, "O 2p": {"electrons_per_atom": 4.9, "centre_eV": -3.41, "lower_mark_eV": -7.7, "upper_mark_eV": -0.8}}, "shares_within_0.3_eV_of_the_valence_band_top_percent": {"O 2p": 98, "the rest": 1}, "shares_within_0.3_eV_of_the_conduction_band_bottom_percent": {"C 2p": 50, "O 2p": 31, "Ba 5d": 7, "the rest": 13}, "shares_of_the_highest_filled_state_percent": {"O 2p": 99, "the rest": 1}, "shares_of_the_lowest_empty_state_percent": {"C 2p": 49, "O 2p": 25, "Ba 5d": 4, "the rest": 22}}, "structure": {"cell": {"a": 9.638, "c": 8.128}, "sites": [["Ba", "3a", 0, 0, 0], ["Mg", "9d", 0.5488, 0, 0], ["C", "3b", 0, 0, 0.5], ["C", "9e", 0.4496, 0, 0.5], ["O", "9e", 0.5854, 0, 0.5], ["O", "9e", 0.8659, 0, 0.5], ["O", "18f", 0.0121, 0.2164, 0.2007]], "relaxed_in": "r²SCAN", "starting_structure": "a calculated one from the Alexandria database"}, "ground_state": {"method": "r²SCAN", "program": "our DFT code", "energy_above_hull_meV_per_atom": 36, "magnetic_order": "none"}, "notes_on_the_results": {"notes": ["The highest energy at which Ba 5p holds most of the states is −10.38 eV, and the next band begins 0.90 eV above that."]}, "run_times": {"this_property": ["Our DFT code, r²SCAN single point with density of states, 2 runs (20 atoms, 5×5×5 k-mesh, 10×10×10 k-mesh for the density of states): 30 to 31 s each on 16 vCPUs (AMD EPYC).", "Of these, the runs added for the analysis of the shells (methods run: r²SCAN) used 8.3 vCPU-minutes.", "Of these, the runs added for the analysis of the band edges (methods run: r²SCAN) used 8.0 vCPU-minutes.", "A calculation may also rest on runs that weren't added for it."]}}